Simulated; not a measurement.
{"step": "Si–Si + NH₃ → Si–NH₂ + H–Si", "site": "a vacancy of O", "place": "2.0 Å into the amorphous SiO₂ from interface 1, Si(001) under SiO₂", "stack": "SiO₂ on Si(001) (model 3)", "series": ["the reactions of one O vacancy (at O200, a vacancy of O) in a stack of SiO₂ on Si(001) (model 3), by the reagent", "the step Si–Si + NH₃ → Si–NH₂ + H–Si, at the O vacancy of amorphous SiO₂ in a stack of SiO₂ on Si(001) (model 3), by its depth at interface 1, Si(001) under SiO₂", "Si–Si + NH₃ → Si–NH₂ + H–Si, at the vacancy that O200 leaves in a stack of SiO₂ on Si(001) (model 3), and in stacks of the same bonding, by the channel's share of Ge"], "model": "The clean cell has 208 atoms and is 10.9 × 10.9 Å in the plane. It repeats 18 Å of Si and 12 Å of amorphous SiO₂, with no vacuum. In the plane the Si has r²SCAN's lattice constant (a = 5.444 Å). The film is one small, fully bonded network of about 2.2 g/cm³, which stands in for the glass. The channel's atoms with one, two and three bonds to O number 2, 5 and 2 at interface 1, and 2, 5 and 0 at interface 2. The cell is one of 48 networks that were annealed by switching bonds under a model of springs, with six H atoms on chosen sorts of site. The learned potential PET-MAD relaxed the lowest, and r²SCAN chose among eight for a low energy, a clean gap, a small field in the channel and a usual density. The cell was aged until 47 anneals and pushes with PET-MAD proposed nothing that r²SCAN put 0.01 eV lower. r²SCAN then relaxed its atoms and its period. A real interface has many local structures, and this is only one. The disorder of so small a cell leaves a built-in field of about 0.5 V/nm in the film, in HSE06, which shifts its levels with depth.", "method": "Plane-wave PAW DFT in our DFT code, with waves that fade out about a cutoff of 510 eV and end at 561, the one k-point (¼, ¼, ¼) and 0.01 eV of Gaussian smearing. A model of springs sketched routes for this step, with its possible partners and the sides from which they meet. PET-MAD and another learned potential followed those, and proposed 8 routes. The meta-GGA r²SCAN took a single point at each one's top, and relaxed the ends of the lowest 5, with all atoms free in a fixed lattice. It ran a climbing-image nudged elastic band of five inner images on 2 of them, and the one with about the lowest top is given, with a preference for the named bonds and for low ends. The screened hybrid HSE06 then relaxed that route's ends and band again. The values in the double range-separated hybrid HISS are single points on HSE06's structures. The values in r²SCAN+rVV10 and the GGA RPBE are single points on r²SCAN's structures. The periodic images of each stage's fitted dipole are removed by this study's own model of layered dielectrics. Every functional's start, top and end were solved with a search for lower electronic states. This is one step at one site of one model, and another mechanism can be lower. The energies have no vibrations, tunnelling or temperature.", "known_errors": "Against 10 measured activation energies of H₂'s reaction with dangling bonds and of the H's loss, with zero-point terms, HSE06 was 0.35 eV off on average (16% of their size). That missed our marks, but beat predicting no change between like cases. The others' mean misses were: HISS 0.36 eV (17%), r²SCAN 0.39 eV (18%). At the Si and Ge of a channel, its barriers counted from H₂ in the gas were on average 0.33 eV too low (21%), and its energies to free an H atom 0.48 eV too high (18%). Some of the measured barriers count from H₂ dissolved in the oxide, which could move that first error by 0.1 eV (6%) either way. Those are all in Si, SiGe, SiC or SiO₂, and no other material's, passivant's or step's energy was checked. In 162 cases drawn at random, a wider search from another seed found a top over 0.1 eV lower in r²SCAN for 11, by up to 1.05 eV (65% of its barrier). In 124 cases, VASP's r²SCAN barrier on the same structures differed by 0.01 eV on average (0.9%). A site alone was relaxed once from the clean stack's structure, with no search for lower forms. ", "notes": ["In HSE06 and r²SCAN the program warned that an end may lie above its minimum, which would make the barrier from it too low.", "In HSE06 the path passes a well of at least 0.44 eV, so it is more than one step, and only one of its tops was climbed.", "In HSE06 the path dips at least 0.44 eV under its end on that side of the top, so the barrier from that dip is higher.", "In r²SCAN an atom over 5 Å away moves by over 0.4 Å between the ends, so the energies may include a change in the stack itself.", "In r²SCAN the path passes a well of at least 0.25 eV, so it is more than one step, and only one of its tops was climbed.", "In r²SCAN the path dips at least 0.25 eV under its end on that side of the top, so the barrier from that dip is higher."], "conventions": "The reaction energy is the end's less the start's. Each is this route's own local minimum, with the reactants or the products side by side, and their lowest form can lie well under it. Atoms keep their numbers in the clean stack, but for added ones and the site's own H, which follow those, and z runs across the layers. Each near atom is given in one periodic image, so a bond may cross the cell's edge. An IAO charge is an atom's charge in our DFT code's intrinsic atomic orbitals.", "bonds_in_HSE06": {"broken": ["Si105–Si117", "N209–H212"], "formed": ["Si105–N209", "Si117–H212"]}, "barrier_eV": {"HSE06": 0.82, "HISS": 0.8, "r²SCAN": 0.86, "r²SCAN+rVV10": 0.87, "RPBE": 0.89}, "reverse_barrier_eV": {"HSE06": 1.0, "HISS": 1.08, "r²SCAN": 1.06, "r²SCAN+rVV10": 1.05, "RPBE": 1.0}, "reaction_energy_eV": {"HSE06": -0.18, "HISS": -0.28, "r²SCAN": -0.2, "r²SCAN+rVV10": -0.18, "RPBE": -0.11}, "agreement_of_the_functionals": {"spread_of_the_barrier": "0.09 eV, or 11% of HSE06's barrier", "all_give_the_reaction_energy_one_sign": true}, "paths": {"HSE06": {"distance_along_it_angstrom": [0.0, 2.24, 4.09, 5.24, 7.28, 9.59, 11.55], "uncorrected_energy_eV": [0.0, 0.84, -0.48, -0.36, -0.61, -0.26, -0.17], "lengths_angstrom": {"Si105–Si117": [2.53, 3.4, 3.65, 3.69, 3.57, 3.08, 3.08], "Si105–N209": [3.12, 3.07, 3.21, 3.38, 3.1, 1.96, 1.83], "Si117–H212": [2.55, 2.35, 2.71, 2.69, 2.64, 2.7, 1.54], "N209–H212": [1.02, 1.05, 2.25, 2.29, 2.3, 2.25, 2.28]}}, "r²SCAN": {"distance_along_it_angstrom": [0.0, 2.23, 3.96, 5.71, 7.12, 8.91, 10.52], "uncorrected_energy_eV": [0.0, 0.87, -0.41, -0.43, -0.44, -0.18, -0.19], "lengths_angstrom": {"Si105–Si117": [2.54, 3.4, 3.69, 3.67, 3.47, 3.01, 3.09], "Si105–N209": [3.14, 3.08, 3.44, 3.32, 2.78, 1.94, 1.84], "Si117–H212": [2.57, 2.36, 2.67, 2.65, 2.71, 2.52, 1.54], "N209–H212": [1.02, 1.05, 2.31, 2.34, 2.3, 2.21, 2.29]}}}, "hydrogen's_vibrations_in_r²SCAN": {"moving_atoms_with_all_others_held": ["H212"], "harmonic_modes_per_cm": {"start": [1064, 1229, 3333], "top": [860, 1235, 2731], "end": [1024, 1138, 1873]}, "note": "The top's unstable mode needs atoms that are held here, so it isn't among these, and the top's zero-point term keeps a mode too many.", "zero_point_energy_to_add_eV": {"barrier": {"H": -0.05, "D": -0.035}, "reverse_barrier": {"H": 0.049, "D": 0.035}, "reaction_energy": {"H": -0.099, "D": -0.07}}}, "rates": {"about": "Estimates as (kT/h) exp(−barrier/kT), with any zero-point term above, and with no entropy or tunnelling. They are for atoms that already lie as at that end, so the supply of a reactant isn't in them. A barrier under 0.15 eV has none, nor has a path with no top between its ends, or an end that is held or that lies over a dip. The isotope ratio is from the harmonic partition functions of the modes above. An error of 0.1 eV is a factor of 18 at 125 °C, and of 6 at 400 °C.", "forward at 125 °C": {"log10_per_second": {"HSE06": 3.2, "HISS": 3.4, "r²SCAN": 2.7, "r²SCAN+rVV10": 2.5, "RPBE": 2.3}, "spread_in_decades": 1.1, "rate_over_that_with_D_for_every_moving_H": 1.5}, "forward at 400 °C": {"log10_per_second": {"HSE06": 7.4, "HISS": 7.5, "r²SCAN": 7.1, "r²SCAN+rVV10": 7.0, "RPBE": 6.9}, "spread_in_decades": 0.6, "rate_over_that_with_D_for_every_moving_H": 1.2}}, "electrons_in_HSE06": {"gap of Si, eV": 1.13, "start": {"iao_charges": {"N209": -0.7, "H210": 0.32, "H211": 0.3, "H212": 0.33, "Si117": 1.45, "Si105": 0.4}}, "top": {"iao_charges": {"N209": -0.73, "H210": 0.34, "H211": 0.33, "H212": 0.31, "Si117": 1.78, "Si105": 0.13}, "localised orbitals over the valence edge of Si": [{"eV": 0.24, "spin": "both", "filling": 1.0, "largest_shares": {"Si105": 0.32, "H212": 0.13, "Si100": 0.07, "Si103": 0.07}}]}, "end": {"iao_charges": {"N209": -0.82, "H210": 0.31, "H211": 0.34, "H212": -0.28, "Si117": 1.52, "Si105": 0.92}}}, "ends_in_HSE06": {"start": [{"atom": "N209", "bonds_angstrom": {"H211": 1.011, "H210": 1.017, "H212": 1.018, "Si117": 1.994}, "bond_angles_degrees": [104.6, 105.7, 106.4, 111.7, 111.9, 115.8]}, {"atom": "H210", "bonds_angstrom": {"N209": 1.017}}, {"atom": "H211", "bonds_angstrom": {"N209": 1.011}}, {"atom": "H212", "bonds_angstrom": {"N209": 1.018}}, {"atom": "Si117", "bonds_angstrom": {"O198": 1.651, "O183": 1.667, "O206": 1.696, "N209": 1.994, "Si105": 2.533}}, {"atom": "Si105", "bonds_angstrom": {"O174": 1.676, "Si100": 2.334, "Si103": 2.433, "Si117": 2.533}, "bond_angles_degrees": [96.1, 96.3, 102.7, 112.7, 115.8, 130.7]}], "end": [{"atom": "N209", "bonds_angstrom": {"H210": 1.016, "H211": 1.02, "Si105": 1.834, "Si117": 1.913}, "bond_angles_degrees": [103.1, 105.1, 109.4, 110.7, 113.7, 114.0]}, {"atom": "H210", "bonds_angstrom": {"N209": 1.016}}, {"atom": "H211", "bonds_angstrom": {"N209": 1.02}}, {"atom": "H212", "bonds_angstrom": {"Si117": 1.538}}, {"atom": "Si117", "bonds_angstrom": {"H212": 1.538, "O183": 1.645, "O206": 1.683, "O198": 1.716, "N209": 1.913}}, {"atom": "Si105", "bonds_angstrom": {"O174": 1.632, "N209": 1.834, "Si100": 2.301, "Si103": 2.361}, "bond_angles_degrees": [97.2, 105.5, 105.9, 112.4, 117.7, 118.4]}]}, "near_atoms_in_HSE06_angstrom": {"start": {"H212": [-0.73, -0.87, 0.08], "N209": [0.08, -0.91, 0.69], "H211": [0.85, -1.16, 0.09], "H210": [-0.07, -1.72, 1.3], "Si105": [1.07, 1.73, -0.63], "Si117": [0.39, 0.82, 1.63], "O208": [-1.16, -1.24, -1.89], "O183": [-1.15, 0.62, 2.24], "O203": [0.87, -2.88, -1.25], "O206": [0.71, 2.39, 2.18], "Si98": [0.04, -2.23, -2.5], "Si103": [2.62, 0.35, -1.9], "O190": [-3.07, 0.34, -1.04], "Si99": [-2.4, -0.27, -2.4], "O198": [1.43, 0.04, 2.64], "O174": [1.79, 3.13, -0.05], "O201": [3.61, -0.52, 1.46], "Si125": [3.83, -0.79, -0.14], "O166": [-2.55, -1.73, 2.16], "Si100": [-0.18, 2.77, -2.3], "Si126": [-1.83, -0.58, 3.07], "Si123": [2.15, -3.44, -0.42], "O152": [3.36, -2.35, -0.37], "Si135": [1.43, 3.63, 1.46], "O188": [1.6, -3.65, 1.07], "Si137": [2.86, -0.62, 2.9], "O157": [-0.92, -3.74, 1.78], "O168": [-0.69, -1.42, 3.86], "O204": [-4.04, 1.37, 1.15], "H106": [-1.13, 3.73, -1.67], "Si124": [-2.4, -3.36, 2.35], "Si127": [0.52, -4.44, 1.97], "O172": [0.43, 4.91, 1.52], "O192": [-3.52, 4.03, 1.49]}, "top, those over 0.1 Å from the start": {"H212": [0.0, 0.0, 0.0], "N209": [0.19, -0.55, 0.87], "H211": [1.07, -1.03, 0.68], "H210": [-0.52, -1.26, 1.04], "Si105": [1.0, 1.79, -0.95], "Si117": [0.33, 0.72, 2.21], "O183": [-1.21, 0.59, 2.65], "O203": [0.79, -2.74, -1.15], "O206": [0.74, 2.26, 2.08], "Si98": [0.01, -2.14, -2.46], "Si103": [2.62, 0.44, -2.03], "O190": [-3.2, 0.36, -1.11], "O198": [1.4, 0.0, 3.18], "O174": [1.72, 3.13, -0.15], "O201": [3.27, -0.42, 1.44], "Si125": [3.69, -0.7, -0.15], "Si100": [-0.14, 2.93, -2.55], "Si126": [-1.96, -0.71, 3.29], "O152": [3.29, -2.28, -0.33], "Si135": [1.44, 3.56, 1.36], "Si137": [2.88, -0.65, 3.01], "O168": [-0.78, -1.56, 3.99], "H106": [-1.08, 3.87, -1.87], "O172": [0.44, 4.82, 1.58]}, "end, those over 0.1 Å from the start": {"H212": [-0.62, 2.21, 1.11], "N209": [0.48, 0.45, 0.17], "H211": [-0.45, 0.22, -0.17], "H210": [0.99, -0.43, 0.16], "Si105": [1.22, 1.74, -0.92], "Si117": [0.15, 1.15, 1.91], "O183": [-1.26, 0.49, 2.43], "O203": [0.85, -2.7, -1.08], "O206": [1.12, 2.37, 2.55], "Si98": [0.05, -2.16, -2.4], "Si103": [2.77, 0.33, -2.02], "O198": [1.15, -0.06, 2.6], "O174": [1.82, 2.88, 0.08], "O201": [3.41, -0.41, 1.45], "O166": [-2.56, -1.87, 2.22], "Si100": [-0.15, 2.86, -2.38], "Si126": [-1.89, -0.76, 3.19], "Si135": [1.55, 3.56, 1.56], "O188": [1.68, -3.76, 1.11], "Si137": [2.62, -0.59, 2.89], "O157": [-0.87, -3.87, 1.75], "O168": [-0.73, -1.59, 3.95], "Si124": [-2.33, -3.48, 2.35], "Si127": [0.57, -4.53, 1.98], "O172": [0.51, 4.8, 1.55], "O192": [-3.41, 3.96, 1.53]}}, "other_routes_in_r²SCAN": ["Its top lies 0.06 eV under the given one's, and in it Si117–N209 doesn't change as named."], "run_times": ["r²SCAN relaxation in our DFT code (208 atoms): 37 s on 16 vCPUs (AMD EPYC).", "r²SCAN single point with a search for lower states in our DFT code, 5 runs (207 to 211 atoms): 67 to 269 s each on 16 vCPUs (AMD EPYC, Intel Xeon).", "sketches of the reaction's routes from a model of springs: 5 s on 2 vCPUs (AMD EPYC).", "searches for saddles and their ends with a learned potential, and not DFT (211 atoms): 162 s on one shared H100.", "r²SCAN single point in our DFT code, 8 runs (211 atoms): 24 to 64 s each on 16 vCPUs (AMD EPYC, AMD EPYC 9755, Intel Xeon).", "r²SCAN relaxation of a reaction's end in our DFT code, 17 runs (207 to 211 atoms): 56 to 180 s each on 16 vCPUs (AMD EPYC, AMD EPYC 9755, Intel Xeon, Intel Xeon Platinum 8259CL).", "search of the reaction's routes with the learned potential PET-MAD (211 atoms): 945 s on 16 vCPUs (AMD EPYC).", "r²SCAN elastic band in our DFT code, 2 runs (211 atoms): 1,026 to 1,416 s each on 16 vCPUs (Intel Xeon).", "HSE06 relaxation in our DFT code (208 atoms): 17 s on one H200.", "HSE06 single point with a search for lower states in our DFT code (208 atoms): 27 s on one H200.", "HSE06 relaxation of a reaction's end in our DFT code, 3 runs (207 to 211 atoms): 330 to 677 s each on 16 vCPUs (Intel Xeon).", "HSE06 elastic band in our DFT code (211 atoms): 3,310 s on 16 vCPUs (AMD EPYC).", "HSE06 single point with a search for lower states in our DFT code, 3 runs (211 atoms): 1,340 to 1,840 s each on 16 vCPUs (Intel Xeon).", "HSE06 single point with a search for lower states in our DFT code (207 atoms): 27 s on one H100.", "HISS single point with a search for lower states in our DFT code, 3 runs (211 atoms): 654 to 1,197 s each on 16 vCPUs (AMD EPYC, Intel Xeon).", "HISS single point with a search for lower states in our DFT code (208 atoms): 50 s on one H200.", "HISS single point with a search for lower states in our DFT code (207 atoms): 41 s on one H100.", "RPBE single point with a search for lower states in our DFT code, 5 runs (207 to 211 atoms): 53 to 175 s each on 16 vCPUs (AMD EPYC, Intel Xeon).", "r²SCAN+rVV10 single point with a search for lower states in our DFT code, 5 runs (207 to 211 atoms): 80 to 143 s each on 16 vCPUs (AMD EPYC, Intel Xeon).", "r²SCAN displacements of hydrogen in our DFT code, 3 runs (211 atoms): 191 to 322 s each on 16 vCPUs (Intel Xeon)."]}